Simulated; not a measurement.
{"formula": "Sr4Ca5", "space_group": "I4/mmm", "property": "electric field gradients and quadrupole couplings", "method": {"name": "r²SCAN", "program": "dft", "known_error": "In our tests on 74 crystals, none a known magnet or with a U, 83 quadrupole couplings lay typically 10% from the measured ones, but small ones can be far off, and in four salts with nearly degenerate d orbitals Fe's Mössbauer splittings were mostly 1.6 to 3 times too large."}, "notes": ["The gradients are for atoms at rest. Vzz is the tensor's principal value of largest size. A coupling is the size of eQVzz/h, for the isotope's tabulated quadrupole moment Q (Stone, IAEA, INDC(NDS)-0833, 2021). A site's number counts its element's sites in the structure's order.", "The gradients are those of the magnetic state, whose order, uneven filling of the orbitals or slight distortion can give a site a gradient or an asymmetry that the structure's symmetry forbids. Where it makes a site's atoms differ, the largest is given. An NQR line leaves out the hyperfine field of that order, which would split it."], "caution": "Some of these results are doubtful; see the notes after them.", "structure": {"cell": {"a": 12.277, "c": 5.836}, "sites": [["Sr", "8i", 0.3252, 0, 0], ["Ca", "2a", 0, 0, 0], ["Ca", "8h", 0.3367, 0.3367, 0]], "relaxed_in": "r²SCAN", "starting_structure": "a calculated one from the Alexandria database"}, "values": {"sites": {"Sr": {"Vzz_1e21_V_per_m2": -0.16, "asymmetry": 0.94, "isotope": "87Sr", "quadrupole_coupling_size_MHz": 1.16, "highest_NQR_line_MHz": 0.18}, "Ca1": {"Vzz_1e21_V_per_m2": -0.45, "asymmetry": 0.0, "Vzz_axis": "along c", "isotope": "43Ca", "quadrupole_coupling_size_MHz": 0.439, "highest_NQR_line_MHz": 0.094}, "Ca2": {"Vzz_1e21_V_per_m2": -0.23, "asymmetry": 0.27, "Vzz_axis": "at right angles to c", "isotope": "43Ca", "quadrupole_coupling_size_MHz": 0.223, "highest_NQR_line_MHz": 0.047}}}, "ground_state": {"method": "r²SCAN", "program": "dft", "energy_above_hull_meV_per_atom": 26, "magnetic_order": "ferromagnetic", "kind_of_order_is_decided_in_this_method": false}, "notes_on_the_results": {"notes": ["At Sr, a coarser mesh of k-points may change the gradient by up to a quarter, or by 0.04 × 10²¹ V/m² where it is small.", "Where the asymmetry is near 1, Vzz's sign and axis say little.", "The remaining notes are on the crystal's structure and ground state.", "The magnetic order is undecided, since the lowest states are too close to rank with confidence. DFT often gives a metal weak moments that the real one lacks, so this one's may not be real."]}, "run_times": {"this_property": ["r²SCAN single point with electric field gradients, 2 runs (9 atoms, spin-polarised): 93 s (648 k-points) and 1.9 min (1,029 k-points) on 16 vCPUs (AMD EPYC)."]}}